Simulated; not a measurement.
{"formula": "Fe3Si", "space_group": "Fm-3m", "property": "sound speeds, the Debye temperature, and rough estimates of the thermal conductivity", "method": {"name": "Christoffel's equation for sound, starting from the crystal as relaxed in PBE", "program": "dft", "run_in": "PBE", "by_quantity": ["Debye temperature, longitudinal speed of sound, transverse speed of sound: PBE, from the elastic constants"], "in_general": "The elastic constants, from strained cells in the ground state's own method, give the speeds and the Debye temperature. Cahill's model gives the conductivity of a glass, and Slack's formula a rough one for the crystal, with no scattering calculated and the anharmonicity guessed from Poisson's ratio. In our test on 51 measured crystals, with r²SCAN's elastic constants, Slack's was typically off by a factor of 2.6, either way. The ground state's own program gives the stresses. Our own scripts fit the elastic constants to them, and apply the published formulas."}, "values": {"longitudinal_sound_speed_of_a_polycrystal_in_km/s": 6.89, "shear_sound_speed_of_a_polycrystal_in_km/s": 3.64, "Debye_mean_of_the_sound_speeds_in_km/s": 4.0, "highest_sound_speed_in_any_direction_in_km/s": 7.49, "lowest_sound_speed_in_any_direction_in_km/s": 2.7, "acoustic_impedance_of_a_polycrystal_in_MRayl": 50.9, "Debye_temperature_from_the_elastic_constants_in_K": 536, "least_lattice_thermal_conductivity_at_300_K_by_Cahill's_model_in_W/(m_K)": 1.28, "lattice_thermal_conductivity_at_300_K_by_Slack's_formula_in_W/(m_K)": null}, "structure": {"cell": {"a": 5.602}, "sites": [["Fe", "4a", 0, 0, 0], ["Fe", "8c", 0.25, 0.25, 0.25], ["Si", "4b", 0.5, 0.5, 0.5]], "relaxed_in": "PBE", "starting_structure": "a measured one from the Crystallography Open Database"}, "notes_on_the_results": {"notes": ["Sound, from the elastic constants by the DFT code's PBE: in a polycrystal 6.89 km/s lengthwise and 3.64 in shear, from a bulk modulus of 220 GPa, a shear modulus of 97.9 GPa and a density of 7.39 g/cm³. Its acoustic impedance is 50.9 MRayl.", "The three waves' speeds in km/s are 6.29, 4.44 and 4.44 along a. Over all directions they range from 2.70 to 7.49.", "Debye temperature: 536 K, from a mean speed of 4.00 km/s, which is over the single crystal's directions and weights the slowest waves most.", "Cahill's model gives 1.28 W/(m K) at 300 K for the conductivity that its lattice would have as a glass, which is roughly the least that it could have.", "In PBE it is a metal, whose electrons carry and scatter heat, so Slack's estimate is left out."]}, "run_times": {"this_calculation": ["PBE relaxation in a fixed cell for the elastic constants, 3 runs (4 atoms, 19×19×19 k-mesh, spin-polarised): from 4 s (1 step) to 40 s (3 steps) on 16 vCPUs, summing to 71 s."]}}